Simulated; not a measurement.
{"formula": "K2Au2NpSe4", "space_group": "C2/m", "property": "band gap", "method": {"name": "HSE06, without phonons or spin–orbit coupling", "program": "dft", "known_error": "We have no test on such magnets, and in our tests on four magnetic dioxides of actinides HSE06 missed the measured gap by 0.3 eV on average."}, "notes": ["Whether the gap is direct is judged in the zone of the magnetic cell, which is twice as large as the crystal's primitive cell and folds its bands.", "HSE06 with spin–orbit coupling isn't set up here for magnets.", "Spin–orbit coupling, which is left out, splits a partly filled f shell, and may change this gap markedly.", "The remaining notes are on the crystal's structure and ground state.", "A partly filled 5f shell has several states in r²SCAN, and a calculation can end in one that is up to 0.1 eV per atom above the lowest, with another gap and another ranking of the magnetic orders.", "The ground state's moments on neptunium are the spins alone, without the orbital moments that spin–orbit coupling brings. The real moments on neptunium, and their order, may be quite different, or they may vanish.", "r²SCAN puts the filled 5f levels of neptunium too high and the empty ones too low, so the real gap may be much wider than r²SCAN's.", "The ground state's band edges weren't searched for again with spin–orbit coupling, so its gap with that may be too wide. The ground state's two gaps alone don't show whether spin–orbit coupling has inverted the bands.", "r²SCAN+rVV10 can choose the wrong magnetic order, or give one to a crystal that really has none."], "structure": {"cell": {"a": 15.067, "b": 4.165, "c": 7.906, "beta": 110.29}, "sites": [["K", "4i", 0.1335, 0, 0.5788], ["Au", "4i", 0.3222, 0, 0.0104], ["Np", "2a", 0, 0, 0], ["Se", "4i", 0.1961, 0, 0.2093], ["Se", "4i", 0.4905, 0, 0.247]], "relaxed_in": "r²SCAN+rVV10", "starting_structure": "a calculated one from the Alexandria database"}, "values": {"band_gap_eV": 1.06, "gap_type": "indirect", "least_direct_gap_eV": 1.19, "band_gap_with_spin_orbit_eV": null}, "ground_state": {"method": "r²SCAN+rVV10", "program": "dft", "energy_above_hull_meV_per_atom": 38, "band_gap_eV": 0.45, "band_gap_with_spin_orbit_eV": 0.27, "magnetic_order": "antiferromagnetic"}, "run_times": {"this_property": ["HSE06 single point with band energies (18 atoms, 3×3×3 k-mesh, bands at 8 k-points, spin-polarised): 22 min on 32 vCPUs (Intel Xeon).", "PBEsol+U single point, with its SCF unconverged (18 atoms, 8 k-points, spin-polarised): 4.4 min on 4 vCPUs (Intel Xeon).", "PBEsol+U single point, 2 runs (18 atoms, 8 k-points, spin-polarised): 35 s to 12 min each on 4 vCPUs (Intel Xeon).", "PBEsol+U search for the lowest filling of the orbitals (18 atoms, 8 k-points, spin-polarised, light settings): 10 min on 4 vCPUs (Intel Xeon).", "HSE06 single point with band energies, with its SCF unconverged, 2 runs (18 atoms, 3×3×3 k-mesh, bands at 8 k-points, spin-polarised): 7.6 to 13 min each on 32 vCPUs (Intel Xeon).", "Together these used 24 vCPU-hours."]}}